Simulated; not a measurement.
{"film": "amorphous In–Ga–Zn oxide (In:Ga:Zn = 1:4:1)", "defect": "an oxygen vacancy", "method": "Plane-wave PAW DFT in VASP 6.6.1, with the potentials In_d, Ga_d_GW, Zn, O and H, at 450 eV, in a periodic amorphous cell of about 72 metal atoms, made self-consistent at the one k-point (¼, ¼, ¼). Each run begins with a rough one in PBEsol, which in a charged cell gives a BRMIX warning, as it starts from neutral atoms. Every run is a single point at a structure that r²SCAN relaxed in our DFT code, in a cell that a learned potential had quenched. A defect's structure is a minimum from a search about one site. It needn't be the lowest there, nor its charge the stable one. The cell has one defect for about 100 O, and a uniform background cancels any charge. Its O are matched to the perfect film's by the least movement, which also names any vacant site, and a distance from the defect is from the nearest of that site and its H. The O K edge is the absorption of X-rays by one O's 1s electron, in the dipole approximation, as the mean of three polarisations. The cell is made self-consistent, without spin, with a whole 1s electron or half of one taken from that O and from the cell, in the meta-GGA r²SCAN or LAK. With that density held, the empty levels are found at four special k-points. A line's energy is its level, plus the cost in total energy of the whole hole in the same functional, plus one constant for each method, which puts crystalline ZnO's highest peak at 537.6 eV, the median of seven published spectra, which span 1.1 eV. Lines are Gaussians, 1 eV wide at half height, and there are no vibrations or excitations of a second electron. Everything is for 528 to 548 eV. The edge is where the cross-section first reaches 0.25 Mb, the mean energy is weighted by it, and a peak is a maximum that stands out by 3% of the highest. An initial-state shift is the depth of r²SCAN's 1s level with no hole, less the mean in the perfect cell. For that, the levels of the half of the atoms that lie furthest from the defect are aligned with the perfect cell's. The O is the hydroxyl's, or at a vacancy the one within 4 Å whose level the vacancy changes most, up or down. It's compared with the O at the same site of the perfect film. A film's spectrum would be the mean over all its O. In, Ga and Zn count as bonded to O within 2.65, 2.35 and 2.5 Å, and to H within 2.45, 2.2 and 2.25, and H to O within 1.3.", "film's_making": "The film is modelled by 8 cubic, periodic and stoichiometric cells of 174 atoms, with no surface and no hydrogen of their own. A learned potential cooled each from a melt, at 10 K/ps from 1,900 to 700 K, at no pressure. r²SCAN relaxed the cells to zero pressure, though a cube keeps a shear stress of about 1 GPa, and aged them: it put a vacancy (neutral, and +2) or a proton at each O, or a hydride beside each metal atom, relaxed, undid that and relaxed again, and kept any form that was over 0.04 eV lower with no O–O or metal–metal bond. A wider search can still find lower ones. A sputtered or ALD film isn't made so, and its structure may differ.", "known_errors": "At three sites in r²SCAN with a whole hole, a 3×3×3 mesh in place of the four k-points changed the cross-section by 1% on average, and moved the edge and peaks by at most 0.1 eV, though a faint peak can come or go. No larger cell was tried, and no second code has repeated a spectrum.", "lab_check": "Six measured peaks of crystalline β-Ga₂O₃, In₂O₃ and Mg(OH)₂ were compared with our nearest ones. On the scale that we had fixed beforehand, from the highest peaks of ZnO and MgO, r²SCAN's with a whole hole were 1.0 eV off on average, or 30% of the peaks' spacing, which misses our bar of 15%. That matched different peaks of MgO, so after seeing the spectra we set the scale here on ZnO alone. On it the miss is 0.5 eV (15%) with a whole hole in either functional, which is no fresh test. Half a hole does as well on the oxides, but gives no separate first peak in the hydroxide. The heights weren't checked, and we found no measured spectrum of a film like these or of a defect.", "series": "O K edges: oxygen vacancies in amorphous In–Ga–Zn oxide (In:Ga:Zn = 1:4:1)", "cell": {"name": "cell 2, site 131", "atoms_with_no_defect": "In12 Ga48 Zn12 O102", "side_Å": 12.82, "film's_density_g/cm³": 5.53}, "charge": "0", "metals_about_the_vacant_site_in_the_perfect_film": "InGa", "atoms_within_4_Å_of_the_defect_or_described_below,_by_their_numbers_in_this_cell,_xyz_in_Å": "the vacant site: 0.00 0.00 0.00; Ga 29: -0.83 1.29 0.60; In 0: -1.00 -1.34 0.20; O 77: 0.28 -2.26 -1.28; O 107: 1.08 0.64 -2.34; O 73: 0.08 2.69 -0.25; Ga 17: 1.41 -1.11 -2.12; O 141: -0.23 1.54 2.40; Zn 69: 1.59 2.17 -1.27; O 85: -2.01 -0.43 -2.23; O 171: -2.16 -0.83 2.26; O 140: -0.01 -2.88 1.67; O 120: -2.64 1.86 0.92; O 93: 3.12 -1.09 -1.42; O 81: -2.66 -2.46 -0.37; Ga 32: -1.36 0.46 3.36; O 76: 3.26 1.78 -0.35; Ga 21: -2.24 1.35 -2.75; O 157: 3.07 -2.35 0.97", "O": "atom 171", "is": "the most changed O within 4 Å", "neighbours_(and_how_many_O_each_metal_has)": "Ga at 1.86 Å (4 O), Ga at 1.87 Å (4 O), Zn at 2.32 Å (5 O), In at 2.42 Å (4 O)", "from_the_defect_Å": 3.23, "in_the_perfect_film": "Ga at 1.89 Å (4 O), Ga at 1.89 Å (4 O), In at 2.27 Å (5 O), Zn at 2.43 Å (5 O)", "moved_from_there_Å": 0.14, "initial-state_shift_in_r²SCAN_eV": -0.07, "of_which_the_change_from_the_perfect_film_eV": -0.35, "absorption_in_the_perfect_film": {"cross-section_in_Mb_at_every_0.5_eV_from_528_eV": {"r²SCAN, whole hole": "0.00 0.00 0.00 0.00 0.00 0.00 0.00 0.02 0.05 0.16 0.41 0.75 1.10 1.39 1.38 1.11 0.91 0.85 0.85 0.87 0.85 0.82 0.74 0.60 0.48 0.48 0.49 0.46 0.43 0.38 0.30 0.26 0.25 0.26 0.27 0.28 0.30 0.29 0.27 0.26 0.27", "r²SCAN, half a hole": "0.00 0.00 0.00 0.00 0.00 0.00 0.01 0.04 0.09 0.21 0.34 0.52 0.79 1.06 1.27 1.29 1.11 1.02 1.08 1.16 1.24 1.18 1.00 0.74 0.65 0.68 0.69 0.65 0.60 0.49 0.38 0.33 0.32 0.32 0.33 0.35 0.35 0.33 0.31 0.30 0.31", "LAK, whole hole": "0.00 0.00 0.00 0.00 0.00 0.00 0.00 0.02 0.06 0.17 0.41 0.75 1.09 1.35 1.33 1.07 0.88 0.82 0.81 0.84 0.83 0.79 0.71 0.58 0.45 0.46 0.47 0.45 0.43 0.38 0.30 0.26 0.25 0.27 0.27 0.27 0.29 0.29 0.26 0.26 0.27"}, "peaks_in_eV_(and_Mb)": {"r²SCAN, whole hole": "534.7 (1.43)", "r²SCAN, half a hole": "535.2 (1.31), 538.0 (1.24), 540.8 (0.69)", "LAK, whole hole": "534.7 (1.39)"}, "edge_eV": {"r²SCAN, whole hole": 532.72, "r²SCAN, half a hole": 532.66, "LAK, whole hole": 532.7}, "mean_energy_eV": {"r²SCAN, whole hole": 538.27, "r²SCAN, half a hole": 538.7, "LAK, whole hole": 538.27}}, "absorption_with_the_defect": {"cross-section_in_Mb_at_every_0.5_eV_from_528_eV": {"r²SCAN, whole hole": "0.00 0.00 0.00 0.00 0.00 0.00 0.02 0.07 0.15 0.29 0.45 0.59 0.89 1.20 1.27 1.08 0.98 1.04 0.98 0.82 0.80 0.81 0.72 0.54 0.46 0.46 0.47 0.48 0.47 0.40 0.32 0.29 0.30 0.30 0.27 0.28 0.29 0.28 0.27 0.28 0.29", "r²SCAN, half a hole": "0.00 0.00 0.00 0.00 0.00 0.02 0.05 0.10 0.18 0.27 0.34 0.48 0.68 0.94 1.12 1.10 1.16 1.26 1.16 1.13 1.19 1.14 0.92 0.70 0.64 0.64 0.66 0.68 0.63 0.51 0.41 0.39 0.37 0.35 0.35 0.34 0.33 0.32 0.31 0.32 0.34", "LAK, whole hole": "0.00 0.00 0.00 0.00 0.00 0.00 0.03 0.07 0.15 0.30 0.45 0.59 0.87 1.16 1.22 1.05 0.96 1.01 0.93 0.79 0.78 0.79 0.69 0.52 0.43 0.44 0.45 0.47 0.47 0.40 0.31 0.28 0.30 0.30 0.27 0.28 0.28 0.27 0.27 0.27 0.29"}, "peaks_in_eV_(and_Mb)": {"r²SCAN, whole hole": "534.8 (1.28), 536.6 (1.05)", "r²SCAN, half a hole": "536.5 (1.26), 538.0 (1.20), 541.5 (0.68)", "LAK, whole hole": "534.8 (1.23), 536.5 (1.01), 541.7 (0.48)"}, "edge_eV": {"r²SCAN, whole hole": 532.37, "r²SCAN, half a hole": 532.37, "LAK, whole hole": 532.36}, "mean_energy_eV": {"r²SCAN, whole hole": 538.32, "r²SCAN, half a hole": 538.73, "LAK, whole hole": 538.32}}, "change_from_the_perfect_film_eV": {"edge": {"r²SCAN, whole hole": -0.35, "r²SCAN, half a hole": -0.3, "LAK, whole hole": -0.34}, "mean energy": {"r²SCAN, whole hole": 0.05, "r²SCAN, half a hole": 0.04, "LAK, whole hole": 0.05}}, "run_times": ["r²SCAN ground state, with core levels and field gradients, in VASP, 2 runs (173 to 174 atoms): 704 to 726 s each on 16 vCPUs (AMD EPYC).", "r²SCAN single point with a core hole, and its absorption at that density, in VASP, 2 runs (173 to 174 atoms): 1,835 to 2,519 s each on 16 vCPUs (AMD EPYC).", "r²SCAN single point with half a core hole, and its absorption at that density, in VASP, 2 runs (173 to 174 atoms): 2,264 to 2,663 s each on 16 vCPUs (AMD EPYC).", "LAK single point with a core hole, and its absorption at that density, in VASP, 2 runs (173 to 174 atoms): 2,331 to 2,478 s each on 16 vCPUs (Intel Xeon).", "LAK ground state, with core levels and field gradients, in VASP, 2 runs (173 to 174 atoms): 747 to 1,434 s each on 16 vCPUs (AMD EPYC)."]}